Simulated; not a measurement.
{"formula": "Nb2MoO6", "space_group": "C2/m", "property": "orbital make-up of the electronic states", "method": {"name": "r²SCAN+U (U = 2.7 eV on Mo), with Löwdin's projections of the states", "program": "our DFT code", "known_error": "In our tests on eleven compounds of Cr to Ni, VASP's U, which acts on other orbitals than our DFT code's, gave the d states 1 to 9 points more of the valence edge, in one made the lowest empty state another band's, and moved the d states' centre up by up to 0.4 eV and the anion's p down by up to 0.6 in the five where those were compared, while another choice of orbitals often changes a share by 10 to 60% of itself."}, "notes": ["Our DFT code projects the states on free atoms' orbitals, made orthogonal by Löwdin's method, and our own script averages over energy, so counts and shares are approximate.", "A shell's centre is the mean energy of the middle 80% of its filled states, over all its element's atoms, and its marks are the means around their 10% and 90% points. Its count includes its share of the bonds, so a formally empty shell has one too.", "What a shell has below the lowest energy that is counted, as in the 2s bands of N, O and F, is left out, so its count can be short.", "Energies are from the valence-band top, and states are counted down to −12 eV. A shell may have gaps between its marks, so its centre is a mean and needn't be a level. Weight in a distant band can pull a mark far out, and the centre too.", "The U lowers the filled states of the shell that it acts on and raises the empty ones, so these figures depend on its size.", "The shares of the highest filled and the lowest empty state are means over any states that are degenerate with them. Those within 0.3 eV can differ, since a flatter band nearby can outweigh that state.", "The rest of the states lies in shells that aren't named, such as most elements' outer s, or in no orbital, as between the atoms. Most metals' empty p shells aren't projected on, so their neighbours' counts and shares take in part of that weight.", "The remaining notes are on the crystal's structure and ground state.", "The gap in r²SCAN+U may be too narrow, but a U on Mo or W can also open a gap in a crystal that is really a metal.", "r²SCAN+U can choose the wrong magnetic order, or give one to a crystal that really has none."], "caution": "The crystal's structure or ground state is in some doubt; see the notes after the results.", "structure": {"cell": {"a": 15.665, "b": 3.231, "c": 4.005, "beta": 104.56}, "sites": [["Nb", "4i", 0.3292, 0, 0.3425], ["Mo", "2a", 0, 0, 0], ["O", "4i", 0.1139, 0, 0.8097], ["O", "4i", 0.2671, 0, 0.754], ["O", "4i", 0.4355, 0, 0.7101]], "relaxed_in": "r²SCAN+U (U = 2.7 eV on Mo)", "starting_structure": "a calculated one from the Alexandria database"}, "values": {"filled_shells": {"Nb 4d": {"electrons_per_atom": 2.7, "centre_eV": -6.06, "lower_mark_eV": -8.4, "upper_mark_eV": -0.6}, "Mo 4d": {"electrons_per_atom": 4.0, "centre_eV": -4.11, "lower_mark_eV": -7.8, "upper_mark_eV": -1.5}, "O 2p": {"electrons_per_atom": 4.9, "centre_eV": -5.73, "lower_mark_eV": -8.0, "upper_mark_eV": -3.6}}, "shares_within_0.3_eV_of_the_valence_band_top_percent": {"Nb 4d": 73, "O 2p": 18, "Mo 4d": 5, "the rest": 4}, "shares_within_0.3_eV_of_the_conduction_band_bottom_percent": {"Nb 4d": 74, "O 2p": 16, "Mo 4d": 6, "the rest": 4}, "shares_of_the_highest_filled_state_percent": {"Nb 4d": 75, "O 2p": 18, "Mo 4d": 3, "the rest": 4}, "shares_of_the_lowest_empty_state_percent": {"Nb 4d": 73, "O 2p": 15, "Mo 4d": 7, "the rest": 4}, "other_spins_edge_below_the_valence_band_top_eV": 1.04, "other_spins_edge_above_the_conduction_band_bottom_eV": 0.14, "top_and_bottom_have_opposite_spins": false}, "ground_state": {"method": "r²SCAN+U", "program": "our DFT code", "energy_above_hull_meV_per_atom": 85, "magnetic_order": "ferrimagnetic"}, "notes_on_the_results": {"notes": ["The remaining notes are on the crystal's structure and ground state.", "The lowest calculated mixture of competing phases rests on the fitted energy of Mo, with which that metal's compounds are usually off by 0.1 eV for each of its atoms, and seldom by over 0.3. Alloys and other metal-rich compounds of Mo are left out in r²SCAN+U, and one of them might lower the mixture.", "A distortion to a lower symmetry shifts atoms by up to 0.08 Å, which is averaged out in the structure that is given.", "The electrons with a U may settle in several states, and this is the lowest that a search found in this cell.", "A U works against bonds between atoms of Mo or W, and favours moments in their place: in our tests with r²SCAN, it removed the pairs of MoO₂'s measured structure, and took the real La₂Mo₂O₇ from 9 to 67 meV per atom above the hull. Here such atoms have moments and lie near enough to bond, so those moments, the structure and any gap may be false, and the crystal may seem more stable than it is."]}, "run_times": {"this_property": ["Our DFT code, r²SCAN+U single point with density of states (36 atoms, 100 k-points, 576-point k-mesh for the density of states, spin-polarised): 6.2 min on 16 vCPUs (AMD EPYC)."]}}